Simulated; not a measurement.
{"formula": "Mg2B24C", "space_group": "P-4n2", "property": "piezoelectric response", "method": {"name": "r²SCAN, from the Berry phases and stresses of strained cells, the Born charges and the vibrations at Γ, at 0 K", "program": "dft", "known_error": "In our tests of r²SCAN on three crystals like wurtzite, d₃₃ was 2 to 20% from the measured one, and a soft crystal's coefficients, or those whose electrons' and atoms' parts largely cancel, can be much further off."}, "notes": ["The coefficients are the independent ones of one domain, in Voigt's notation, with x along a and y in the plane of a and b. e is for a held strain, and d for a free crystal. Both change sign in the inverted crystal.", "The remaining notes are on the crystal's structure and ground state.", "The gap in r²SCAN is typically 20 to 30% too narrow, by our tests."], "structure": {"cell": {"a": 8.947, "c": 5.077}, "sites": [["Mg", "2a", 0, 0, 0], ["Mg", "2c", 0, 0.5, 0.25], ["B", "8i", 0.0778, 0.2407, 0.9153], ["B", "8i", 0.0797, 0.3252, 0.5985], ["B", "8i", 0.0926, 0.7692, 0.0874], ["B", "8i", 0.0985, 0.6938, 0.4164], ["B", "8i", 0.116, 0.1283, 0.6245], ["B", "8i", 0.2354, 0.2514, 0.4149], ["C", "2b", 0, 0, 0.5]], "relaxed_in": "r²SCAN", "starting_structure": "a calculated one from the Materials Project"}, "values": {"largest_longitudinal_e_C_per_m2": 0.69, "largest_longitudinal_d_pC_per_N": 1.7, "largest_shear_d_pC_per_N": 3.2, "size_of_hydrostatic_d_pC_per_N": 0.0, "largest_longitudinal_g_mV_m_per_N": 18.2, "largest_thickness_coupling_k2_percent": 1.1, "largest_shear_thickness_coupling_k2_percent": 2.2, "largest_clamped_film_e31f_C_per_m2": 0.64, "largest_harvesting_figure_GPa": 4.6, "e_C_per_m2": {"e15": -0.64, "e31": -0.51}, "d_pC_per_N": {"d15": -3.2, "d31": -1.1}, "elastic_constants_GPa": {"C11": 523, "C12": 77.5, "C13": 56.8, "C33": 512, "C44": 200, "C66": 186}}, "ground_state": {"method": "r²SCAN", "program": "dft", "energy_above_hull_meV_per_atom": 0, "magnetic_order": "none"}, "notes_on_the_results": {"notes": ["The longitudinal e is largest in size along (x, y, z) = (0.82, 0.00, 0.58), at −0.69 C/m². Of that, −0.04 comes from the electrons with the atoms held, and −0.65 from the atoms' shifts, to which the vibration at 140 cm⁻¹ (89% Mg and 11% B, by kinetic energy) gives −0.40.", "A plate's most nearly longitudinal thickness vibration has a coupling k² of up to 1.1%, with the plate's normal along (x, y, z) = (0.80, 0.00, 0.59). Along it, the static permittivity with the cell held is 10.2, and the stiffness against stretching is 492 GPa. A shear thickness vibration's k² is up to 2.2%, with the normal along a. Its motion is along (x, y, z) = (0.00, 0.00, 1.00), with an e of 0.64 C/m² in size and a stiffness at zero field of 200 GPa. The static permittivity along that normal is 10.2.", "In a film that its substrate holds in the plane, the transverse coefficient e₃₁,f, which is the charge on its faces for a stretch in the plane, is up to 0.64 C/m² in size, with the film's normal along the lattice's [110]. With that normal, e₃₁,f is −0.64 C/m² for a stretch along (x, y, z) = (0.50, −0.50, 0.71), against +0.64 for one across that. Of the −0.64, −0.03 comes from the electrons with the atoms held, and −0.61 from the atoms' shifts, to which the vibration at 140 cm⁻¹ (89% Mg and 11% B, by kinetic energy) gives −0.52. The harvesting figure e₃₁,f²/ε is up to 4.6 GPa, with the normal along the lattice's [110], where the film's relative permittivity is 10.2.", "In size, the largest longitudinal d is 1.7 pC/N, along (x, y, z) = (0.82, 0.00, 0.58). The largest voltage coefficient g of a plate with electrodes on its faces, which is d over the free crystal's permittivity, both along its normal, is 18.2 mV m/N, along (x, y, z) = (0.82, 0.00, 0.58). The largest shear coefficient of any cut is 3.2 pC/N in size, with the field along a, and the shear in a plane that contains the field. The crystal isn't polar, so an equal pressure on all sides gives no polarisation."]}, "run_times": {"this_property": ["r²SCAN DFPT Γ-point phonons, permittivity and Born charges with their ground state (54 atoms, 54 k-points, further k-points of its own for the field's response): 3.8 min on 16 vCPUs (AMD EPYC).", "r²SCAN single point with Berry-phase polarisation (54 atoms, 45 k-points): 21 s on 4 vCPUs (AMD EPYC).", "r²SCAN single point with Berry-phase polarisation, 4 runs (54 atoms, 45 k-points): 9 to 12 s each on 16 vCPUs (AMD EPYC), summing to 42 s.", "Together these used 73 vCPU-minutes."]}}